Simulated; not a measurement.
{"formula": "RbAgPuBr6", "space_group": "P-31c", "property": "effective masses", "method": {"name": "r²SCAN+rVV10 without spin–orbit coupling or phonons, as the bare bands' conductivity masses, averaged over each edge's carriers at 300 K", "program": "The DFT code and BoltzTraP2 26.3.1"}, "notes": ["A carrier's mass is the harmonic mean over directions.", "The distance to the next band is the least at one k-point, among the states within 0.1 eV of the edge.", "The masses are averaged over magnetic domains.", "The moments are held in their order, which a real crystal may have lost at 300 K. Another order, even of nearly the same energy, can halve or double a heavy mass.", "Values are capped at 50 mₑ. A heavier mass is only rough, and the interpolation's noise can make it far too light.", "In reality an actinide's 5f bands are much changed by spin–orbit coupling and by correlation, which are left out, so the figures for any edge that is made of them are only a rough guide.", "Coordinates of k are in the reciprocal axes of the conventional cell.", "The remaining notes are on the crystal's structure and ground state.", "A partly filled 5f shell has several states in r²SCAN, and a calculation can end in one that is up to 0.1 eV per atom above the lowest, with another gap and another ranking of the magnetic orders.", "r²SCAN puts the filled 5f levels of plutonium too high and the empty ones too low, so the real gap may be much wider than r²SCAN's, as it was by 1.5 to 2 eV in our tests of three dioxides.", "The ground state's two gaps alone don't show whether spin–orbit coupling has inverted the bands.", "r²SCAN+rVV10 can choose the wrong magnetic order, or give one to a crystal that really has none."], "caution": "Some of these results are doubtful; see the notes after them.", "structure": {"cell": {"a": 7.184, "c": 14.875}, "sites": [["Rb", "2b", 0, 0, 0], ["Ag", "2c", "1/3", "2/3", 0.25], ["Pu", "2d", "2/3", "1/3", 0.25], ["Br", "12i", 0.0086, 0.3683, 0.6409]], "relaxed_in": "r²SCAN+rVV10", "starting_structure": "a calculated one from the Alexandria database"}, "values": {"electron_mass_mₑ": 23, "electron_masses_by_direction_mₑ": {"in the ab plane": 15, "along c": "over 50"}, "electron_density_of_states_mass_mₑ": 13, "effective_density_of_conduction_states_at_300_K_per_cm3": 1.2e+21, "conduction_bottom_at": "near k = (0.44, −0.22, 0.05)", "distance_to_the_next_conduction_band_of_its_spin_eV": 0.22, "hole_mass_mₑ": 11, "hole_masses_by_direction_mₑ": {"in the ab plane": 7.3, "along c": "over 50"}, "hole_density_of_states_mass_mₑ": 7.8, "effective_density_of_valence_states_at_300_K_per_cm3": 5.4e+20, "valence_top_at": "Γ", "distance_to_the_next_valence_band_of_its_spin_eV": 0.01}, "ground_state": {"method": "r²SCAN+rVV10", "program": "dft", "energy_above_hull_meV_per_atom": 40, "magnetic_order": "antiferromagnetic", "kind_of_order_is_decided_in_this_method": false}, "notes_on_the_results": {"notes": ["Electrons, whose edge lies at a point near k = (0.44, −0.22, 0.05): 15.0 mₑ in the ab plane and 25000 along c, with a harmonic mean of 22.5. Their density-of-states mass, with all bands and valleys, is 12.9 mₑ. At the edge's own wavevector, the next band of its spin lies 0.31 eV higher. Among the states within 0.1 eV of the edge, that vertical distance falls to about 0.22 eV.", "Holes, whose edge lies at Γ: 7.32 mₑ in the ab plane and 830 along c, with a harmonic mean of 10.9. Their density-of-states mass, with all bands and valleys, is 7.76 mₑ. At the edge's own wavevector, the next band of its spin lies 0.02 eV lower. Among the states within 0.1 eV of the edge, that vertical distance falls to about 0.01 eV.", "HSE06 puts the conduction bottom at M, so the electrons' masses may differ from these.", "The gap of these bands, 0.41 eV, is well under HSE06's, 1.41, so their edges may be other states than the real ones, or have other shapes.", "The remaining notes are on the crystal's structure and ground state.", "The ground state's moments on plutonium are the spins alone, without the orbital moments that spin–orbit coupling brings. The real moments on plutonium, and their order, may be quite different, or they may vanish.", "The magnetic order is undecided, since the lowest states are too close to rank with confidence.", "A distortion to a lower symmetry strains the crystal by up to 1.3% and shifts atoms by up to 0.05 Å, which is averaged out in the structure that is given."], "on_the_method": {"known_error": "We have no test on magnets or on bands as narrow as its electrons' and holes', whose masses depend strongly on the functional, and whose real carriers often hop as small polarons."}}, "run_times": {"this_property": ["r²SCAN+rVV10 single point with band energies, 5 runs (18 atoms, 60 k-points, spin-polarised): from 4.2 min (bands at 1 k-point) to 13 min (bands at 320 k-points) on 16 vCPUs (Intel Xeon), summing to 38 min.", "BoltzTraP2, band interpolation and Boltzmann transport (18 atoms, 14 bands, 160 irreducible k-points): 5 s on 4 vCPUs (Intel Xeon).", "Together these used 10 vCPU-hours."]}}